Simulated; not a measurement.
{"material": "amorphous Ta₀.₈Hf₀.₂O₂.₀₆N₀.₂₃ on 4H-SiC", "family": "amorphous insulators on GaN and silicon carbide", "design": {"channel": "4H-SiC", "host": "Ta", "guest": "Hf", "share": 0.2, "nitrogen": 0.1}, "what": "one cell of amorphous Ta₀.₈Hf₀.₂O₂.₀₆N₀.₂₃", "formula": "Hf6Ta24N6O63", "method": "Quenched from the melt with the learned potential PET-MAD, which also gave the vibrations, and relaxed with its cell in r²SCAN (our DFT code). The gap with vibrations is from one snapshot, so its difference from the gap at rest is noisy. A gap is at Γ. It passes over one filled level for every 20 anions, and up to as many empty ones that are spread over fewer than ten atoms. The optical permittivity is from r²SCAN in VASP.", "check_against_measurements": {"summary": "Barriers for holes were compared with 18 photoemission values from three groups, mostly of simple oxides on GaN. A change of insulator within one group's values was 0.63 eV off, against 1.03 eV for predicting no change, but among the metal oxides alone it was hardly better than predicting no change. Barriers for electrons failed the same check (1.6 eV off, no better than no change), and oxynitrides, the interface's own dipole and the other properties are unchecked.", "properties": {"barrier for holes": {"bar": "missed, with an error in a change of 0.63 eV, where 0.5 was allowed and predicting no change gives 1.03", "least_change_taken_as_resolved": "0.65 eV"}}, "failed": {"barrier for electrons": "an error in a change of 1.63 eV, against a bar of 0.50 and 1.60 for predicting no change"}}, "known_limit": "Against 12 measured cases on GaN and SiC, ten of this method's conduction edges were within about 0.8 eV, as often high as low. MgO's was about 3 eV too low, and that of an oxide of Al and Ti 1.5 eV too high. So a change in the barrier for electrons between insulators was no better than predicting none.", "caveats": ["By our own rule, a cell is partly crystallised if its cations' strongest Bragg peak is over half a perfect crystal's. Glassy ones have 0.15 to 0.4 of it, and some lie between.", "The hybrid's gaps of these glasses can miss those of real films by about 2 eV either way. Silica's is 9.9 eV against a measured 8.9 (Afanas'ev and Stesmans, 2000), and MgO's barriers on GaN are 2.3 eV for holes and 0.1 for electrons, against a measured 1.2 and 2.8 (Supardan and colleagues, 2019)."], "quench_ps": 13.8, "partly_crystallised": false, "density_g_cm3": 7.213, "optical_permittivity_zz": 4.09, "gap_ev": {"r2scan": 3.564, "hse06": 4.489, "dielectric_dependent_pbe0": 5.202, "dielectric_dependent_pbe0_with_vibrations": 4.964}, "cations": {"Hf": {"anions_around": 6.667, "median_bond_angstrom": 2.135}, "Ta": {"anions_around": 5.708, "median_bond_angstrom": 1.979}}, "largest_force_left_ev_angstrom": 0.031, "structure_from_learned_potential": {"lattice_angstrom": [[11.438, 0.0, 0.0], [0.0, 11.438, 0.0], [0.0, 0.0, 11.438]], "sites_fractional": [["O", 0.8907, 0.42, 0.4445], ["O", 0.5111, 0.7825, 0.0305], ["O", 0.3929, 0.34, 0.9606], ["Hf", 0.9224, 0.8629, 0.0486], ["Hf", 0.5469, 0.5897, 0.751], ["O", 0.0061, 0.5228, 0.0229], ["Ta", 0.6823, 0.1193, 0.5342], ["Ta", 0.1983, 0.2654, 0.5384], ["O", 0.5951, 0.9115, 0.2302], ["O", 0.3851, 0.0669, 0.3537], ["Ta", 0.7104, 0.6694, 0.3651], ["N", 0.5419, 0.2602, 0.1972], ["O", 0.086, 0.5732, 0.5866], ["Ta", 0.4242, 0.2048, 0.0678], ["O", 0.8293, 0.5467, 0.2497], ["O", 0.9846, 0.7637, 0.5024], ["O", 0.8185, 0.7853, 0.6774], ["O", 0.6561, 0.4874, 0.4015], ["O", 0.0638, 0.1836, 0.1506], ["O", 0.2018, 0.3972, 0.0635], ["Ta", 0.307, 0.9099, 0.3337], ["Ta", 0.9202, 0.6757, 0.6174], ["O", 0.6334, 0.447, 0.8296], ["O", 0.0068, 0.9756, 0.422], ["O", 0.7688, 0.046, 0.4211], ["O", 0.7967, 0.6205, 0.5033], ["N", 0.6813, 0.8325, 0.4187], ["O", 0.572, 0.1997, 0.4373], ["Ta", 0.7124, 0.2276, 0.1123], ["O", 0.4697, 0.4932, 0.1147], ["Ta", 0.5477, 0.8367, 0.5281], ["O", 0.1954, 0.5129, 0.8429], ["Hf", 0.4435, 0.6744, 0.1419], ["O", 0.1432, 0.161, 0.4301], ["Hf", 0.0341, 0.345, 0.0462], ["Ta", 0.0531, 0.4905, 0.756], ["Ta", 0.816, 0.0597, 0.8361], ["O", 0.9987, 0.65, 0.7667], ["O", 0.2915, 0.6304, 0.0645], ["Ta", 0.7676, 0.4397, 0.5565], ["O", 0.7323, 0.0691, 0.6935], ["O", 0.5699, 0.0002, 0.5571], ["Ta", 0.5937, 0.4357, 0.2436], ["Ta", 0.0852, 0.2223, 0.7797], ["Ta", 0.2932, 0.4944, 0.9751], ["Ta", 0.1518, 0.5578, 0.4367], ["O", 0.3953, 0.8632, 0.4714], ["O", 0.1976, 0.1561, 0.6758], ["O", 0.8768, 0.4952, 0.6688], ["O", 0.5834, 0.2502, 0.9816], ["O", 0.998, 0.3673, 0.8603], ["O", 0.4474, 0.546, 0.8971], ["N", 0.8554, 0.9074, 0.8761], ["O", 0.5949, 0.6216, 0.2377], ["O", 0.619, 0.5001, 0.6123], ["O", 0.3547, 0.2818, 0.4948], ["Ta", 0.957, 0.6099, 0.1506], ["Hf", 0.0182, 0.8188, 0.3349], ["O", 0.4573, 0.4085, 0.3446], ["O", 0.7791, 0.1433, 0.9716], ["Ta", 0.7498, 0.9365, 0.2847], ["O", 0.7423, 0.2792, 0.5766], ["N", 0.1024, 0.3529, 0.6621], ["O", 0.3279, 0.2282, 0.2004], ["O", 0.069, 0.9624, 0.004], ["O", 0.8674, 0.303, 0.1113], ["O", 0.9531, 0.1305, 0.7674], ["O", 0.9292, 0.9614, 0.222], ["O", 0.5455, 0.6729, 0.4546], ["O", 0.3736, 0.8062, 0.231], ["O", 0.1519, 0.3974, 0.434], ["O", 0.023, 0.4268, 0.214], ["O", 0.7563, 0.9017, 0.0972], ["O", 0.6767, 0.6747, 0.8679], ["O", 0.726, 0.3262, 0.2712], ["O", 0.1244, 0.2064, 0.9392], ["O", 0.0384, 0.7637, 0.1576], ["Ta", 0.5567, 0.4183, 0.9655], ["Ta", 0.8905, 0.3678, 0.2891], ["O", 0.9334, 0.2152, 0.3359], ["O", 0.6747, 0.4244, 0.0833], ["O", 0.0542, 0.6256, 0.3225], ["N", 0.5735, 0.7727, 0.6862], ["Ta", 0.701, 0.8114, 0.7957], ["O", 0.863, 0.697, 0.0501], ["Ta", 0.4352, 0.2228, 0.3428], ["Ta", 0.041, 0.0883, 0.3134], ["O", 0.5144, 0.0599, 0.0694], ["Hf", 0.4704, 0.5231, 0.4917], ["N", 0.1807, 0.0024, 0.2343], ["O", 0.7314, 0.0978, 0.2031], ["O", 0.186, 0.817, 0.3872], ["O", 0.8337, 0.7721, 0.2898], ["Ta", 0.1616, 0.0704, 0.0773], ["O", 0.3106, 0.585, 0.4265], ["O", 0.41, 0.554, 0.6488], ["O", 0.6325, 0.939, 0.8913], ["Ta", 0.5944, 0.9211, 0.0559], ["O", 0.3104, 0.0927, 0.0092]]}, "structure_after_r2scan": {"lattice_angstrom": [[11.934, -0.198, -0.049], [-0.198, 11.23, 0.238], [-0.049, 0.238, 11.183]], "sites_fractional": [["O", 0.8695, 0.4023, 0.4528], ["O", 0.5069, 0.7663, 0.0664], ["O", 0.3951, 0.3342, 0.9621], ["Hf", 0.9112, 0.8681, 0.0576], ["Hf", 0.5402, 0.5887, 0.7396], ["O", 0.027, 0.5365, 0.0282], ["Ta", 0.6733, 0.1116, 0.5304], ["Ta", 0.2052, 0.2834, 0.5331], ["O", 0.5941, 0.9337, 0.2405], ["O", 0.3752, 0.0597, 0.3744], ["Ta", 0.7119, 0.6625, 0.3568], ["N", 0.5387, 0.2555, 0.193], ["O", 0.1706, 0.602, 0.5915], ["Ta", 0.4276, 0.1904, 0.0652], ["O", 0.837, 0.546, 0.2543], ["O", 0.9761, 0.7288, 0.5076], ["O", 0.8166, 0.7877, 0.6872], ["O", 0.6534, 0.4722, 0.3981], ["O", 0.067, 0.1873, 0.1588], ["O", 0.2061, 0.3924, 0.0639], ["Ta", 0.2963, 0.9093, 0.3408], ["Ta", 0.8913, 0.6643, 0.6299], ["O", 0.6267, 0.4472, 0.8221], ["O", 0.0171, 0.9687, 0.4371], ["O", 0.7659, 0.0508, 0.4198], ["O", 0.7776, 0.6128, 0.5053], ["N", 0.6811, 0.8255, 0.4133], ["O", 0.5709, 0.1985, 0.432], ["Ta", 0.718, 0.2353, 0.0951], ["O", 0.4649, 0.493, 0.1086], ["Ta", 0.5415, 0.8266, 0.515], ["O", 0.234, 0.5374, 0.852], ["Hf", 0.4284, 0.6631, 0.1925], ["O", 0.135, 0.1855, 0.426], ["Hf", 0.0404, 0.3543, 0.0453], ["Ta", 0.1179, 0.5194, 0.7406], ["Ta", 0.8174, 0.072, 0.822], ["O", 0.005, 0.6317, 0.7475], ["O", 0.2958, 0.6256, 0.0919], ["Ta", 0.7491, 0.4273, 0.5601], ["O", 0.7215, 0.0363, 0.6917], ["O", 0.5604, 0.9916, 0.5437], ["Ta", 0.5955, 0.4222, 0.2383], ["Ta", 0.0808, 0.2393, 0.7762], ["Ta", 0.3132, 0.4946, 0.9977], ["Ta", 0.1908, 0.5999, 0.4244], ["O", 0.3896, 0.8412, 0.4732], ["O", 0.1906, 0.1725, 0.6783], ["O", 0.8383, 0.4939, 0.6776], ["O", 0.5798, 0.2453, 0.976], ["O", 0.0384, 0.3921, 0.8538], ["O", 0.4501, 0.5456, 0.888], ["N", 0.8478, 0.9214, 0.8825], ["O", 0.6002, 0.6098, 0.2321], ["O", 0.6006, 0.4842, 0.6055], ["O", 0.3597, 0.2811, 0.4962], ["Ta", 0.9674, 0.6101, 0.1566], ["Hf", 0.0157, 0.816, 0.347], ["O", 0.456, 0.4031, 0.3342], ["O", 0.7767, 0.1655, 0.9482], ["Ta", 0.7506, 0.9372, 0.287], ["O", 0.7236, 0.2629, 0.599], ["N", 0.1168, 0.3739, 0.6516], ["O", 0.3346, 0.2145, 0.2029], ["O", 0.0589, 0.964, 0.0108], ["O", 0.87, 0.3125, 0.1016], ["O", 0.9463, 0.1539, 0.7491], ["O", 0.9227, 0.9694, 0.2312], ["O", 0.5475, 0.665, 0.4392], ["O", 0.3645, 0.8289, 0.2274], ["O", 0.1908, 0.4316, 0.4354], ["O", 0.0188, 0.4247, 0.2197], ["O", 0.747, 0.885, 0.1101], ["O", 0.667, 0.6771, 0.8675], ["O", 0.728, 0.3213, 0.2617], ["O", 0.1078, 0.2024, 0.9407], ["O", 0.0319, 0.7735, 0.1683], ["Ta", 0.5515, 0.4177, 0.9596], ["Ta", 0.8851, 0.3651, 0.2902], ["O", 0.9269, 0.2088, 0.3359], ["O", 0.6696, 0.4291, 0.0759], ["O", 0.0634, 0.619, 0.3251], ["N", 0.575, 0.7713, 0.6768], ["Ta", 0.6922, 0.82, 0.7958], ["O", 0.8724, 0.6956, 0.0505], ["Ta", 0.4313, 0.2188, 0.3454], ["Ta", 0.0384, 0.0913, 0.3217], ["O", 0.4937, 0.0397, 0.0584], ["Hf", 0.4733, 0.5102, 0.4818], ["N", 0.1689, 0.9969, 0.2472], ["O", 0.7336, 0.0992, 0.1829], ["O", 0.1839, 0.7914, 0.4007], ["O", 0.8381, 0.7727, 0.3014], ["Ta", 0.1537, 0.0727, 0.0796], ["O", 0.3418, 0.6055, 0.3613], ["O", 0.4075, 0.5581, 0.6301], ["O", 0.6241, 0.9275, 0.9009], ["Ta", 0.5863, 0.9084, 0.0694], ["O", 0.295, 0.0975, 0.0096]]}, "run_times": ["r²SCAN and HSE06 on the channel's crystal in our DFT code (8 atoms): 8 s on 16 vCPUs (Intel Xeon).", "melt, quench and vibrations of the glass with PET-MAD, 6 runs (99 atoms): 874 to 940 s each on 4 vCPUs (Intel Xeon).", "r²SCAN relaxation of the glass in our DFT code, 6 runs (99 atoms): 133 to 1,050 s each on 16 vCPUs (AMD EPYC, Intel Xeon).", "levels of the glass in our DFT code, once with HSE06 and twice with dielectric-dependent PBE0, 6 runs (99 atoms): 275 to 479 s each on 16 vCPUs (AMD EPYC, Intel Xeon).", "melt and quench of the insulator on the channel with PET-MAD, 10 runs (278 atoms): 1,269 to 2,013 s each on 16 vCPUs (AMD EPYC).", "r²SCAN relaxation of the stack in our DFT code, 10 runs (374 atoms): 279 to 721 s each on 16 vCPUs (AMD EPYC, Intel Xeon)."]}